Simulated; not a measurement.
{"formula": "MgFe6Al6", "space_group": "Immm", "property": "electric field gradients and quadrupole couplings", "method": {"name": "r²SCAN", "program": "dft", "known_error": "In our tests on 74 crystals, none a known magnet or with a U, 83 quadrupole couplings lay typically 10% from the measured ones, but small ones can be far off, and in four salts with nearly degenerate d orbitals Fe's Mössbauer splittings were mostly 1.6 to 3 times too large."}, "notes": ["The gradients are for atoms at rest. Vzz is the tensor's principal value of largest size. A coupling is the size of eQVzz/h, for the isotope's tabulated quadrupole moment Q (Stone, IAEA, INDC(NDS)-0833, 2021). A site's number counts its element's sites in the structure's order.", "The gradients are those of the magnetic state, whose order, uneven filling of the orbitals or slight distortion can give a site a gradient or an asymmetry that the structure's symmetry forbids. Where it makes a site's atoms differ, the largest is given. An NQR line leaves out the hyperfine field of that order, which would split it.", "The remaining notes are on the crystal's structure and ground state.", "r²SCAN puts the magnetic metals Cr, Fe and Co too low in energy beside many of their compounds, so one that has been made can seem unstable, most of all where that element is among its competing phases.", "r²SCAN can give a metal moments that are too large, or that the real one lacks, and can choose the wrong order."], "caution": "Some of these results are doubtful; see the notes after them.", "structure": {"cell": {"a": 4.953, "b": 8.467, "c": 8.572}, "sites": [["Mg", "2a", 0, 0, 0], ["Fe", "4h", 0, 0.2586, 0.5], ["Fe", "8k", 0.25, 0.25, 0.25], ["Al", "4g", 0, 0.3287, 0], ["Al", "4i", 0, 0, 0.343], ["Al", "4j", 0.5, 0, 0.1844]], "relaxed_in": "r²SCAN", "starting_structure": "a calculated one from the Alexandria database"}, "values": {"sites": {"Mg": {"Vzz_1e21_V_per_m2": -0.38, "asymmetry": 0.99, "isotope": "25Mg", "quadrupole_coupling_size_MHz": 1.81, "highest_NQR_line_MHz": 0.481}, "Fe1": {"Vzz_1e21_V_per_m2": -7.8, "asymmetry": 0.4}, "Fe2": {"Vzz_1e21_V_per_m2": -7.56, "asymmetry": 0.3}, "Al1": {"Vzz_1e21_V_per_m2": 3.55, "asymmetry": 0.12, "Vzz_axis": "along b (towards a neighbouring Mg)", "isotope": "27Al", "quadrupole_coupling_size_MHz": 12.6, "highest_NQR_line_MHz": 3.77}, "Al2": {"Vzz_1e21_V_per_m2": -3.76, "asymmetry": 0.33, "Vzz_axis": "along b", "isotope": "27Al", "quadrupole_coupling_size_MHz": 13.3, "highest_NQR_line_MHz": 3.92}, "Al3": {"Vzz_1e21_V_per_m2": -4.17, "asymmetry": 0.42, "Vzz_axis": "along b", "isotope": "27Al", "quadrupole_coupling_size_MHz": 14.8, "highest_NQR_line_MHz": 4.29}}}, "ground_state": {"method": "r²SCAN", "program": "dft", "energy_above_hull_meV_per_atom": 15, "magnetic_order": "antiferromagnetic"}, "notes_on_the_results": {"notes": ["By Löwdin's projections, Al1's p orbital along the axis of Vzz holds 0.73 electrons, and the two across it 0.87 each on average; Al2's p orbital along the axis of Vzz holds 1.00 electrons, and the two across it 0.75 each on average; Al3's p orbital along the axis of Vzz holds 1.01 electrons, and the two across it 0.81 each on average. These counts move charge from anions to cations, so they compare only between sites with like neighbours, and to about 0.03 electron. In our tests such counts followed large changes of a gradient, but not always those of about 10%.", "At Mg, Fe1 and Fe2, a coarser mesh of k-points may change the gradient by up to a quarter, or by 0.04 × 10²¹ V/m² where it is small.", "Where the asymmetry is near 1, Vzz's sign and axis say little."]}, "run_times": {"this_property": ["r²SCAN single point with electric field gradients, 2 runs (26 atoms, spin-polarised): 30 s (160 k-points) and 40 s (300 k-points) on 16 vCPUs (AMD EPYC).", "r²SCAN single point (26 atoms, 250 k-points, spin-polarised): 44 s on 16 vCPUs (AMD EPYC).", "Together these used 30 vCPU-minutes."]}}